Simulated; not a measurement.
{"material": "amorphous Al₆₈Hf₁₉Si₁₃ oxide", "nominal_atomic_percent": {"Al": 25.56, "Hf": 7.14, "O": 62.41, "Si": 4.89}, "how_its_cells_were_made": "The learned potential PET-MAD-S 1.6 cooled 6 melts of about 102 atoms (starting temperature 2900 to 3600 K) at 63 to 79 K/ps, with its pressure corrected to DFT's, to 45% of their starting temperature, and then to 300 K in a few ps. VASP, in r²SCAN+rVV10 without spin, then relaxed each glass's atoms and volume at 0 K. Springs kept the hot anions from pairing. So fast a quench leaves more disorder than a real glass has, and the composition may really crystallise or unmix.", "cell": "Number 1 of 6. One cell's values scatter about the glass's.", "atoms_in_the_cell": {"Al": 26, "Hf": 7, "O": 63, "Si": 5}, "structure": {"method": "A learned potential's quench, last relaxed in r²SCAN+rVV10 by our DFT code.", "cubic_cell_side_angstrom": 10.742, "positions_angstrom": {"Al": [[10.24, 0.16, 8.89], [5.38, 10.19, 1.19], [1.56, 2.09, 10.15], [1.93, 9.47, 4.15], [6.58, 4.7, 6.18], [6.19, 1.88, 6.39], [9.83, 0.14, 3.57], [9.29, 1.34, 6.29], [4.91, 8.84, 3.95], [6.15, 6.38, 0.81], [8.7, 7.13, 5.67], [10.36, 9.16, 6.27], [0.8, 0.25, 1.32], [6.9, 3.27, 0.58], [8.25, 8.26, 2.51], [6.94, 0.19, 3.9], [9.27, 2.82, 9.33], [3.88, 1.08, 4.42], [1.0, 6.7, 4.76], [2.81, 9.4, 10.26], [7.03, 9.67, 6.5], [6.46, 4.23, 8.98], [0.63, 7.84, 1.05], [2.09, 6.47, 10.22], [10.67, 3.71, 4.27], [1.79, 10.17, 7.42]], "Hf": [[9.58, 5.89, 9.54], [4.7, 1.09, 9.37], [8.13, 0.38, 0.85], [4.88, 7.42, 8.51], [9.24, 5.77, 2.48], [7.43, 8.87, 9.69], [3.15, 6.09, 2.72]], "O": [[10.51, 7.43, 5.75], [0.06, 5.41, 8.01], [6.24, 8.91, 7.92], [5.62, 5.67, 8.39], [9.08, 3.89, 3.5], [3.52, 1.8, 2.92], [2.68, 4.23, 2.31], [0.97, 2.65, 3.46], [1.44, 9.39, 0.71], [4.38, 7.21, 4.24], [2.64, 1.7, 5.5], [2.5, 5.77, 5.05], [0.15, 5.42, 3.9], [5.18, 0.95, 7.51], [5.0, 5.12, 5.62], [8.55, 8.77, 6.42], [7.84, 5.84, 6.35], [8.35, 1.48, 3.92], [3.6, 10.04, 4.2], [9.69, 5.16, 0.68], [0.44, 7.14, 10.14], [5.87, 2.69, 9.97], [10.03, 0.01, 5.39], [8.38, 4.25, 8.93], [5.34, 8.89, 2.3], [2.34, 5.03, 9.34], [8.8, 10.4, 9.73], [0.12, 9.58, 7.94], [5.6, 1.26, 4.76], [3.01, 10.05, 8.63], [4.68, 6.08, 1.64], [3.89, 10.52, 0.31], [1.67, 1.9, 1.18], [7.6, 0.69, 6.37], [0.37, 3.27, 9.43], [3.83, 7.31, 6.82], [6.28, 10.64, 10.4], [7.55, 6.68, 1.79], [10.0, 7.69, 2.05], [6.38, 3.38, 7.38], [10.6, 2.64, 5.77], [8.5, 7.38, 9.13], [8.38, 9.83, 3.39], [1.97, 6.68, 1.23], [9.86, 0.61, 1.79], [8.44, 7.14, 3.95], [0.53, 0.67, 10.19], [1.84, 3.63, 7.13], [6.24, 9.5, 4.92], [7.07, 3.35, 5.07], [7.93, 9.09, 0.95], [1.77, 7.8, 3.6], [3.09, 2.16, 9.46], [9.43, 1.58, 8.07], [0.85, 10.45, 3.15], [5.92, 7.68, 10.35], [1.49, 9.43, 5.85], [6.49, 0.52, 2.14], [6.91, 3.24, 2.31], [6.66, 4.9, 10.73], [1.16, 1.08, 7.5], [8.38, 2.31, 0.06], [3.25, 7.72, 9.8]], "Si": [[2.27, 2.7, 2.51], [1.21, 4.38, 8.41], [3.96, 6.31, 5.57], [1.46, 2.23, 6.42], [7.73, 2.99, 3.66]]}}, "density": {"method": "The volume that VASP's r²SCAN+rVV10 gave after the learned potential's quench.", "known_error": "It was 4% from the measured density (root mean square) in 45 oxide glasses and dense films.", "g_per_cm3": 4.15}, "thermal_conductivity": {"method": "Calculated by the harmonic theory of Allen and Feldman, in r²SCAN+rVV10 without spin, by our plane-wave PAW DFT code. That relaxed the cell's atoms again at its volume, to 0.003 eV/Å, and found its force constants by perturbation theory, at 500 eV and Γ. They were interpolated to 4×4×4 wavevectors, with the long-ranged forces of the Born charges. A mode's diffusivity sums its couplings to the others by the heat flux, and we gave that sum's delta function a Gaussian's standard deviation of 1.4 meV, which is four spacings of the lower half of the modes. The modes have Bose–Einstein statistics, and the structure is frozen at every temperature. Anharmonicity, the long free paths of sound waves, any electrons' heat and a film's interfaces are left out.", "known_error": "It usually reads low, and it failed its check on films. For about 55 bulk oxide glasses at room temperature, it gave a median 0.8 of the measured value, and 0.65 to 1.1 for eight in ten. About a quarter of those were measured as diffusivities, which we multiplied by our own heat capacities. For 19 oxide and nitride films the median was 0.8 too, but that range was 0.5 to 1.6, and it predicted the changes between one laboratory's films no better than assuming none. In–Zn and In–Ga–Zn oxides read 0.45 to 0.75, and no oxide of Hf or Zr could be checked. Other temperatures are nearly unchecked, and the cold values can be much lower still, as Si₃N₄'s was at 100 K.", "at_300_k_w_per_m_k": 0.997, "along_x_y_and_z_at_300_k_w_per_m_k": [0.978, 0.943, 1.07], "by_temperature_w_per_m_k": {"100 K": 0.431, "150 K": 0.64, "200 K": 0.796, "250 K": 0.912, "300 K": 0.997, "400 K": 1.11, "500 K": 1.17, "600 K": 1.21}}, "dielectric_response": {"method": "Perturbation theory in r²SCAN+rVV10 by our DFT code, on a shifted 2×2×2 mesh, with the ions' part from the harmonic modes at Γ. One soft mode can dominate that part in a cell.", "known_error": "These weren't themselves checked against measurements. In 356 oxide cells both constants were a median 2% above those of a method in VASP, whose static constant erred by about 25% against measured oxides. That one was 1.6 to 1.8 times too high for five of nine films with much La or Zr, and only 0.4 to 0.6 of the four highest measured constants, those of Nb₂O₅, SrTa₂O₆, LaLuO₃ and a bismuth borate.", "electronic_dielectric_constant": 2.89, "static_dielectric_constant": 8.98, "mean_born_charges_e": {"Al": 2.78, "Hf": 4.4, "O": -1.9, "Si": 3.26}}, "run_times": ["r²SCAN+rVV10 relaxation, perturbation theory with a field and Allen–Feldman sums in our DFT code (101 atoms): 431 s on 16 vCPUs (AMD EPYC)."]}